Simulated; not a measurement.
{"formula": "MnSbS2Cl", "space_group": "Pnma", "property": "magnetic ordering temperature, exchange couplings and magnons", "method": {"name": "r²SCAN linear response, with a classical Monte Carlo", "program": "The DFT code and UppASD 6.0.2"}, "notes": ["These values belong to the calculated collinear order, which may well not be the real one, and another order would have others.", "The spins are turned slightly, with all the electrons free to relax, and the energy is mapped on E = −Σ J e·e over pairs of unit vectors, so a positive J favours parallel spins.", "The model leaves out anisotropy, which can hold a collinear order against a small gain.", "The Curie–Weiss temperature is much rougher than an ordering temperature, and can have the wrong sign where couplings compete.", "A coupling's neighbours are the number of such pairs that an atom of its first site has, on average.", "With the same couplings, quantum spins S would have mean-field and Curie–Weiss temperatures (S + 1)/S times as large as these classical ones.", "The values leave out spin–orbit coupling.", "The remaining notes are on the crystal's structure and ground state.", "Without a U, the gap in r²SCAN+rVV10 of a compound with moments on an open d shell can be several times too narrow.", "r²SCAN+rVV10 can choose the wrong magnetic order, or give one to a crystal that really has none."], "caution": "Some of these results are doubtful; see the notes after them.", "structure": {"cell": {"a": 9.403, "b": 3.805, "c": 12.167}, "sites": [["Mn", "4c", 0.0004, 0.25, 0.2352], ["Sb", "4c", 0.3089, 0.25, 0.9638], ["S", "4c", 0.0522, 0.25, 0.6152], ["S", "4c", 0.2442, 0.25, 0.3227], ["Cl", "4c", 0.439, 0.25, 0.6124]], "relaxed_in": "r²SCAN+rVV10", "starting_structure": "a calculated one from the Materials Project"}, "values": {"neel_temperature_K": null, "mean_field_temperature_K": null, "curie_weiss_temperature_K": -131, "model_keeps_the_order": false, "magnon_bandwidth_meV": null, "mean_spins_with_what_they_induce_μB": {"Mn": 4.95}, "chief_couplings": [{"pair": "Mn–Mn", "distance_Å": 3.81, "neighbours": 2, "spins": "opposed", "J_meV": -3.0}, {"pair": "Mn–Mn", "distance_Å": 4.72, "neighbours": 2, "spins": "opposed", "J_meV": -8.6}, {"pair": "Mn–Mn", "distance_Å": 6.72, "neighbours": 2, "spins": "half opposed", "J_meV": 0.26}, {"pair": "Mn–Mn", "distance_Å": 7.92, "neighbours": 8, "spins": "half opposed", "J_meV": -0.15}, {"pair": "Mn–Mn", "distance_Å": 8.61, "neighbours": 2, "spins": "half opposed", "J_meV": -3.6}, {"pair": "Mn–Mn", "distance_Å": 9.58, "neighbours": 4, "spins": "half opposed", "J_meV": -1.0}, {"pair": "Mn–Mn", "distance_Å": 9.58, "neighbours": 4, "spins": "half opposed", "J_meV": -0.2}]}, "measured": ["The measured magnetic order is antiferromagnetic, at 1.5 K, by neutron diffraction (Doussier et al., Journal of Solid State Chemistry, 2005).", "The measured Néel temperature is 35 K, by heat capacity (Doussier et al., Journal of Solid State Chemistry, 2005).", "A real order can be non-collinear, or repeat over a longer distance than any of the few arrangements that are calculated."], "ground_state": {"method": "r²SCAN+rVV10", "program": "dft", "energy_above_hull_meV_per_atom": 0, "magnetic_order": "antiferromagnetic"}, "notes_on_the_results": {"notes": ["In this calculation it is an insulator.", "All of one atom's couplings add up to: Mn +23.6 meV. In such a sum each counts as positive where it favours this order. The model fades them out between 7 and 14 Å, and each sum is of the faded ones, though the chief couplings are given whole. In the model, parallel spins lie 29 meV per spin above this order, with the structure held.", "Cooled in UppASD, the model ends in a spiral or canted state, 0.97 meV per spin below this order. That gain is 7.6% of the cooled state's energy. In that state the Mn–Mn pairs at 8.61 Å that are parallel in this order have a mean cosine of −0.81, and the Mn–Mn pairs at 9.58 Å that are opposed in this order have a mean cosine of +0.81.", "In a classical Monte Carlo (UppASD) the cooled state orders at 53 K, against 98 K in mean field. Since that state isn't the collinear order that was calculated, neither of its temperatures is given as a value. Couplings from small turns may not hold so far from the calculated order, so they suggest only that turning some spins would lower it.", "The response is on a k-mesh of 24 points, with a smearing of 0.05 eV.", "For Cr, Mn, Fe and Ni, r²SCAN's couplings are usually too strong (judging by Alaei et al., arXiv:2504.15764). Classical spins order too low, which partly hides that in the temperature."]}, "run_times": {"this_property": ["r²SCAN single point (40 atoms, 24 k-points, spin-polarised, light settings): 19 s on 16 vCPUs (AMD EPYC).", "r²SCAN single point with exchange couplings (40 atoms, 24 k-points, spin-polarised): 15 min on 16 vCPUs (Intel Xeon).", "UppASD, classical Heisenberg Monte Carlo temperature scan with the model's ground state (8 spins and 400 couplings per cell, supercells of some thousands of spins): 2.5 min on 2 vCPUs (AMD EPYC).", "Together these used 4.1 vCPU-hours."]}}